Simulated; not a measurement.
{"formula": "MgSnGe2O6", "space_group": "C2/c", "property": "Bader charges", "method": {"name": "r²SCAN, with Bader's analysis of the density", "program": "our DFT code", "known_error": "In our tests on over 100 crystals, our DFT code's and VASP's mean charges of an element differed by 0.01 e in the median, and by about 0.3 e at most, in perchlorates, where our DFT code's match a calculation with all the electrons."}, "notes": ["A Bader charge is not an oxidation state: in a salt it's usually smaller, and in an alloy it also counts how the atoms share the space.", "Our own script averages the atoms' charges, and gives any maximum of the density on a bond between two like atoms of a non-metal or metalloid to those atoms.", "The values leave out spin–orbit coupling.", "The remaining notes are on the crystal's structure and ground state.", "The gap in r²SCAN is typically 20 to 30% too narrow, by our tests."], "values": {"mean_charges_e": {"Mg": 1.77, "Sn": 1.46, "Ge": 2.49, "O": -1.37}, "mean_basin_volumes_Å3": {"Mg": 5.2, "Sn": 22.2, "Ge": 8.1, "O": 16.5}}, "structure": {"cell": {"a": 10.766, "b": 9.971, "c": 5.628, "beta": 108.81}, "sites": [["Mg", "4e", 0, 0.2109, 0.25], ["Sn", "4e", 0, 0.6352, 0.25], ["Ge", "8f", 0.2193, 0.0968, 0.7034], ["O", "8f", 0.0884, 0.2084, 0.6151], ["O", "8f", 0.1333, 0.3243, 0.1586], ["O", "8f", 0.1862, 0.0334, 0.3892]], "relaxed_in": "r²SCAN", "starting_structure": "a calculated one from the Alexandria database"}, "ground_state": {"method": "r²SCAN", "program": "our DFT code", "energy_above_hull_meV_per_atom": 109, "magnetic_order": "none"}, "run_times": {"this_property": ["Our DFT code, r²SCAN single point with Bader charges (20 atoms, 144 k-points): 12 s on 16 vCPUs (AMD EPYC)."]}}